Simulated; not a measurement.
{"formula": "C8H12N2O2", "space_group": "P2_1/c", "property": "refractive index and optical absorption", "method": {"name": "r²SCAN+rVV10 by independent particles, moved to HSE06's gap, without excitons, local fields, phonons or spin–orbit coupling", "program": "dft", "known_error": "In our tests on three crystals of molecules or rare-gas atoms the refractive index was 6 to 9% too high, partly because their relaxed cells are denser than the measured ones."}, "notes": ["Local fields, which are strong in a molecule or a molecular ion, would lower the index most along its bonds, and can halve the birefringence, though they hardly changed a carbonate's.", "The onsets rest on HSE06's gap, which is too narrow in such crystals, and leave out excitons, which lower a real edge and so take back much of that error, or reverse it. In our two tests, that gap lay 0.3 and 0.4 eV above the measured edge of absorption.", "The remaining notes are on the crystal's structure and ground state.", "In a crystal of molecules, the gap in r²SCAN+rVV10 was typically 35 to 45% narrower than by G₀W₀ in our tests."], "values": {"refractive_index_at_long_wavelengths": 1.84, "electronic_permittivity": 3.4, "refractive_index_at_589_nm": 1.94, "refractive_index_at_589_nm_by_polarisation": {"at 10° from a": 1.61, "along b": 2.09, "at 18° from c": 2.09}, "birefringence_at_long_wavelengths": 0.381, "birefringence_at_589_nm": 0.482, "abbe_number": 9.5, "onset_of_direct_absorption_at_1_per_μm_eV": 3.5, "onset_above_band_gap_eV": 0.1, "onset_of_direct_absorption_at_10_per_μm_eV": 3.5, "direct_absorption_at_589_nm_per_μm": 0, "efficiency_of_an_ideal_solar_cell_0.5_μm_thick_by_direct_absorption_percent": 1.2}, "structure": {"cell": {"a": 3.73, "b": 10.102, "c": 10.349, "beta": 97.72}, "sites": [["C", "4e", 0.0988, 0.0364, 0.2471], ["C", "4e", 0.1753, 0.2446, 0.9582], ["C", "4e", 0.3054, 0.0241, 0.3792], ["C", "4e", 0.339, 0.1217, 0.4736], ["H", "4e", 0.0343, 0.6318, 0.2676], ["H", "4e", 0.0035, 0.2333, 0.8655], ["H", "4e", 0.0216, 0.2258, 0.039], ["H", "4e", 0.0997, 0.0435, 0.7678], ["H", "4e", 0.2804, 0.0232, 0.1735], ["H", "4e", 0.3891, 0.1698, 0.9654], ["O", "4e", 0.4369, 0.6876, 0.8186], ["N", "4e", 0.4668, 0.5966, 0.9067]], "relaxed_in": "r²SCAN+rVV10", "starting_structure": "a measured one from the Crystallography Open Database"}, "ground_state": {"method": "r²SCAN+rVV10", "program": "dft", "energy_above_hull_meV_per_atom": 277, "magnetic_order": "none"}, "notes_on_the_results": {"notes": ["Every transition is moved up by 0.76 eV, which makes the least direct gap 3.50 eV, as in HSE06. The band gap in HSE06 is 3.40 eV, and without phonons nothing is absorbed between the two.", "The transition across r²SCAN+rVV10's least direct gap, at Γ, is allowed: its Kane energy 2|p|²/m is 1.00 eV, as a mean over polarisations. Several states lie at each end, and the Kane energy is summed over those at one end.", "Some polarisation reaches 1 per μm at 3.50 eV, and at 4.03 eV all of them do, a spread of 0.53 eV. The first polarisation lies along b and the last at 45° from a, 90° apart.", "Up to 11 eV, the mean ε₂, smoothed by 0.1 eV, has 5 peaks, of which the lowest in energy and the most prominent are 5.7 at 3.9 eV, 3.8 at 4.9 eV, 3.8 at 5.9 eV and 1.5 at 9.0 eV."]}, "run_times": {"this_property": ["HSE06 single point with band energies (48 atoms, 24 k-points, bands at 4 k-points): 18 s on 16 vCPUs (AMD EPYC).", "r²SCAN+rVV10 single point with independent-particle optics (48 atoms, 48 k-points, 169 bands, k·p interpolation between the k-points): 23 s on 16 vCPUs (AMD EPYC).", "r²SCAN+rVV10 single point with independent-particle optics (48 atoms, 48 k-points, 1 k-point for the optics, 64 empty bands): 15 s on 16 vCPUs (AMD EPYC).", "Together these used 15 vCPU-minutes."]}}